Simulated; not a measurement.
{"formula": "Hg3BrF", "space_group": "Imm2", "property": "refractive index and optical absorption", "method": {"name": "r²SCAN+rVV10 by independent particles, moved to HSE06's gap, without excitons, local fields, phonons or spin–orbit coupling", "program": "dft", "known_error": "In our tests on 54 crystals with direct gaps over 1.2 eV, it missed the refractive index measured below the gap by 3% on average, while Abbe numbers were about a quarter too high, and absorption near the edge was often only half the measured."}, "notes": ["If p, d or f levels of Hg form a band edge, spin–orbit coupling mixes them, which can shrink the spread between polarisations.", "The onsets share the error of HSE06's gap. In our tests on 150 semiconductors to which it gave 1 to 4 eV, HSE06 missed the measured gap by 0.3 eV on average, and was up to about 1 eV too narrow in ionic ones.", "Coordinates of k are in the reciprocal axes of the conventional cell."], "caution": "Some of these results are doubtful; see the notes after them.", "structure": {"cell": {"a": 3.991, "b": 8.835, "c": 7.551}, "sites": [["Hg", "2a", 0, 0, 0], ["Hg", "4d", 0, 0.2887, 0.08], ["Br", "2a", 0, 0, 0.439], ["F", "2b", 0, 0.5, 0.2747]], "relaxed_in": "r²SCAN+rVV10", "starting_structure": "a calculated one from the Alexandria database"}, "values": {"refractive_index_at_long_wavelengths": 2.59, "electronic_permittivity": 6.99, "refractive_index_at_589_nm": 2.83, "refractive_index_at_589_nm_by_polarisation": {"along a": 2.45, "along b": 3.66, "along c": 2.37}, "birefringence_at_long_wavelengths": 1.138, "birefringence_at_589_nm": 1.289, "abbe_number": null, "onset_of_direct_absorption_at_1_per_μm_eV": 1.55, "onset_above_band_gap_eV": 0.09, "onset_of_direct_absorption_at_10_per_μm_eV": 2.75, "direct_absorption_at_589_nm_per_μm": 8.0, "efficiency_of_an_ideal_solar_cell_0.5_μm_thick_by_direct_absorption_percent": 28.8}, "ground_state": {"method": "r²SCAN+rVV10", "program": "dft", "energy_above_hull_meV_per_atom": 103, "magnetic_order": "none"}, "notes_on_the_results": {"notes": ["Every transition is moved up by 0.43 eV, which makes the least direct gap 1.54 eV, as in HSE06. The band gap in HSE06 is 1.46 eV, and without phonons nothing is absorbed between the two.", "The transition across r²SCAN+rVV10's least direct gap, at a point near k = (0, 0, 0.74), is allowed: its Kane energy 2|p|²/m is 3.85 eV, as a mean over polarisations (0.00 along a, 12 along b and 0.00 along c).", "Some polarisation reaches 1 per μm at 1.54 eV, and at 2.38 eV all of them do, a spread of 0.84 eV. By axis, it is first reached at 2.38 eV along a, 1.54 eV along b and 2.34 eV along c.", "Up to 9 eV, the mean ε₂, smoothed by 0.1 eV, has peaks of 10 at 3.1 eV, 7.3 at 5.1 eV and 4.3 at 6.9 eV.", "Light of 589 nm lies above the direct gap, so the index there is the real part of a complex one, which we haven't tested and which can change fast with the wavelength. The mean index rises by 0.1038 from 656 to 486 nm, for an Abbe number of 17.6, which doesn't count, since the crystal absorbs at or near those wavelengths.", "The mean indices, the absorption, its onsets and the efficiency are from n and k averaged over the three principal polarisations, whose permittivities are the eigenvalues of the complex tensor. The electronic permittivity is the mean of those eigenvalues in the static limit, and so needn't be the mean index squared. At 589 nm the three polarisations have indices of 2.37, 2.45 and 3.66, and coefficients 4πk/λ of 0.50, 0.48 and 23 per μm. Where the polarisations differ much, a real film or powder can be far from their mean, depending on its grains' size and orientation.", "Sunlight (AM1.5G) offers 30.5 mA/cm² above the band gap of 1.46 eV, of which a film 500 nm thick on a mirror, with no reflection at its front, absorbs 27.0 by direct transitions. With only the radiative loss of a perfect absorber with that gap, a film's efficiency would be 28.8%.", "The remaining notes are on the crystal's structure and ground state.", "The crystal's relaxation moved far from the starting structure.", "The crystal's strongest bonds, judged by their lengths, formed chains before its relaxation, and now form a three-dimensional network.", "At its size, the gap in r²SCAN+rVV10 is typically 20 to 40% too narrow, by our tests, and can be under half the real one."]}, "run_times": {"this_property": ["HSE06 single point with band energies (5 atoms, 135 k-points, bands at 6 k-points): 10 s on 16 vCPUs (AMD EPYC).", "r²SCAN+rVV10 single point with independent-particle optics (5 atoms, 144 k-points, 62 bands, k·p interpolation between the k-points): 58 s on 4 vCPUs (Intel Xeon).", "r²SCAN+rVV10 single point with independent-particle optics (5 atoms, 144 k-points, 1 k-point for the optics, 9 empty bands): 34 s on 4 vCPUs (Intel Xeon).", "Together these used 8.8 vCPU-minutes."]}}